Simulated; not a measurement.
{"formula": "SrPtAuAl5", "space_group": "Imm2", "property": "optical response and colour of a metal", "method": {"name": "r²SCAN", "program": "dft", "known_error": "In our tests on 21 metals, its reflectance near 633 nm missed the measured one by 4 percentage points in the median, but by 19 to 28 in copper, TiN and AuAl₂, and in an earlier test by 38 in VN."}, "notes": ["The spectrum is that of independent particles, without local fields or spin–orbit coupling. The free electrons' damping isn't calculated, but taken as 0.1 eV. The transitions between bands are smeared by 0.1 eV, and their lifetimes, which would smooth peaks and dips, are left out.", "A reflectance is a flat surface's at normal incidence, and the colour is that of its mirror reflection in daylight. They and ε are means over polarisations. The film is free-standing and has that mean ε, and the sunlight is AM1.5G. The sphere is far smaller than the wavelength, and a value for a range is a mean over photon energy. The dip is the lowest clear local minimum from 390 to 750 nm, and its place is only rough.", "The lowest plasmon is taken as the first energy at which ε₁ rises through zero with an ε₂ under 2, or under 5 if that zero is sharp. The strongest peak of energy loss can lie far higher. Over 8 eV ε₁ often grazes zero, so the plasmon can be many eV wide, and another zero could have counted. Its energy hasn't been tested against measurement."], "structure": {"cell": {"a": 4.139, "b": 7.418, "c": 10.032}, "sites": [["Sr", "2a", 0, 0, 0], ["Pt", "2b", 0, 0.5, 0.239], ["Au", "2b", 0, 0.5, 0.755], ["Al", "2b", 0, 0.5, 0.0004], ["Al", "4d", 0, 0.1823, 0.6552], ["Al", "4d", 0, 0.1929, 0.3492]], "relaxed_in": "r²SCAN", "starting_structure": "a calculated one from the Open Quantum Materials Database"}, "values": {"unscreened_plasma_energy_of_free_electrons_eV": 5.08, "least_unscreened_plasma_energy_over_polarisations_eV": 4.78, "polarisation_of_plasmon_and_onset": "along a", "lowest_plasmon_eV": 14.52, "interband_onset_eV": null, "reflectance_percent": {"450 nm": 60, "550 nm": 55, "633 nm": 52, "650 nm": 51}, "permittivity_at_633_nm": {"ε1": 3.5, "ε2": 21}, "dip_in_reflectance": {"wavelength_nm": 670, "reflectance_percent": 50}, "interband_ε2": {"0.5 eV": 24, "0.75 eV": 26, "1 eV": 28, "1.25 eV": 27, "1.5 eV": 24, "2 eV": 21, "3 eV": 16, "5 eV": 5.5}, "colour_CIELAB": {"L*": 79, "a*": 0, "b*": -5, "C*": 5}, "sunlight_absorbed_by_an_opaque_piece_percent": 41, "daylight_through_a_10_nm_film_percent": 20, "width_of_hyperbolic_range_eV": 0.0, "absorption_of_a_small_sphere_in_water_um2_per_um3": {"400 to 700 nm": 13, "700 to 1350 nm": 5.7}, "mean_interband_ε2_from_800_to_2500_nm": 26}, "ground_state": {"method": "r²SCAN", "program": "dft", "energy_above_hull_meV_per_atom": 13, "magnetic_order": "none"}, "notes_on_the_results": {"notes": ["The free electrons' plasma energy is 5.08 eV (5.5 along a, 4.8 along b and 4.9 along c). The plasmon is given for light polarised along a, where the crystal conducts best. That polarisation's ε₁ first rises through zero at 0.91 eV, but with an ε₂ of 36 that is too damped to count as a plasmon. The lowest zero that is sharp, or has little loss, is the plasmon at 14.52 eV.", "Up to 8 eV, the mean ε₂ of the transitions between bands has local peaks of 28 at 1.0 eV and 23 at 2.5 eV. For light polarised along a, the ε₂ of the transitions between bands is already over 1 at 0.3 eV, the lowest energy that is looked at, so no onset is given. A clear window, in which it stays under 1 just above the plasmon, is looked for only where the plasmon lies under 5 eV.", "At 633 nm, depending on the polarisation, it reflects 52% along a, 51% along b and 54% along c, a contrast of 3 points.", "The absorption of a small sphere of it in water has no strong, clear peak between 0.5 and 5 eV, but rises to 92 μm² per μm³ by 5 eV. The sphere's plasmon needs ε₁ near −3.5 and a small ε₂.", "From 1.04 eV to 1.81 eV, ε₁ is negative for one polarisation and positive for another, and that is the widest of several such stretches. But to count as hyperbolic it has to be larger in size than ε₂ in both, and no such range is 0.05 eV wide. Within that stretch it comes nearest at 1.32 eV, where ε is −12 + 34i along a, −0.15 + 24i along b and 8.2 + 26i along c."]}, "run_times": {"this_property": ["r²SCAN single point with independent-particle optics (8 atoms, 432 k-points, 216-point k-mesh for the optics, 87 bands, k·p interpolation between the k-points): 73 s on 4 vCPUs (AMD EPYC)."]}}